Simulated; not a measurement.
{"formula": "Ba3SrZn2W2O12", "space_group": "R3m", "property": "Raman spectrum", "method": {"name": "harmonic modes at Γ, from force constants, Born charges and Raman tensors by perturbation theory in r²SCAN, with Placzek's formula for a powder's areas at 532 nm and 300 K, off resonance", "program": "The DFT code, with our own scripts for the modes, their symmetries and their areas", "known_error": "In our tests on 40 insulators, half of 110 measured Raman lines were met within 1.4%, and nine in ten within 7%; the line of largest area was the one that is measured strongest in 8 of 10 crystals (whose spectra we took from memory), and no efficiency was set against a measured one."}, "notes": ["Strongest means of largest area. Widths aren't calculated, and a narrow line may stand taller.", "Only a few kinds of bond are examined in naming a mode's motion, so it may also stretch others.", "Polar modes are given at their transverse frequencies, with only the Raman area that is scattered within about 15 cm⁻¹ of those. Their longitudinal and oblique waves scatter at other frequencies, and are left out of the lines, the total and the shares.", "Stability away from Γ wasn't calculated.", "The values leave out spin–orbit coupling.", "The remaining notes are on the crystal's structure and ground state.", "In a wide-gap oxide of Ti, V, Nb, Ta, Mo or W, the gap in r²SCAN is typically 0 to 15% below the measured edge of absorption, by our tests."], "structure": {"cell": {"a": 5.716, "c": 27.984}, "sites": [["Ba", "3a", 0, 0, 0], ["Ba", "3a", 0, 0, 0.2499], ["Ba", "3a", 0, 0, 0.4997], ["Sr", "3a", 0, 0, 0.7498], ["Zn", "3a", 0, 0, 0.1246], ["Zn", "3a", 0, 0, 0.6251], ["W", "3a", 0, 0, 0.3756], ["W", "3a", 0, 0, 0.8739], ["O", "9b", 0.1576, 0.8424, 0.8339], ["O", "9b", 0.1599, 0.8401, 0.3362], ["O", "9b", 0.1745, 0.8255, 0.0816], ["O", "9b", 0.1748, 0.8252, 0.5806]], "relaxed_in": "r²SCAN", "starting_structure": "a calculated one from the Materials Project"}, "values": {"lines_allowed_by_symmetry": 34, "strongest_line_cm-1": 828, "strongest_line_percent_of_area": 49, "strongest_line_efficiency_1e-9_per_cm_per_sr": 250, "total_efficiency_1e-9_per_cm_per_sr": 500, "lines": [{"frequency_cm-1": 70, "symmetry": "E", "area_percent_of_strongest": "<1", "kinetic_energy_and_motion": "Ba 34%, W 34%, O 19%"}, {"frequency_cm-1": 76, "symmetry": "E", "area_percent_of_strongest": 4, "kinetic_energy_and_motion": "O 60%, Sr 36%"}, {"frequency_cm-1": 86, "symmetry": "A1", "area_percent_of_strongest": 1, "kinetic_energy_and_motion": "Sr 53%, Ba 31%"}, {"frequency_cm-1": 90, "symmetry": "E", "area_percent_of_strongest": 2, "kinetic_energy_and_motion": "O 38%, Sr 30%, Ba 23%"}, {"frequency_cm-1": 107, "symmetry": "A1", "area_percent_of_strongest": 2, "kinetic_energy_and_motion": "Ba 61%, Sr 18%, Zn 17%"}, {"frequency_cm-1": 110, "symmetry": "E", "area_percent_of_strongest": 14, "kinetic_energy_and_motion": "Ba 63%"}, {"frequency_cm-1": 115, "symmetry": "A1", "area_percent_of_strongest": 9, "kinetic_energy_and_motion": "Ba 75%"}, {"frequency_cm-1": 129, "symmetry": "E", "area_percent_of_strongest": 12, "kinetic_energy_and_motion": "Ba 74%"}, {"frequency_cm-1": 132, "symmetry": "A1", "area_percent_of_strongest": 3, "kinetic_energy_and_motion": "Ba 68%, W 17%"}, {"frequency_cm-1": 138, "symmetry": "E", "area_percent_of_strongest": "<1", "kinetic_energy_and_motion": "Ba 49%, O 25%, W 22%"}, {"frequency_cm-1": 155, "symmetry": "E", "area_percent_of_strongest": "<1", "kinetic_energy_and_motion": "Zn 68%, O 20%"}, {"frequency_cm-1": 159, "symmetry": "A1", "area_percent_of_strongest": "<1", "kinetic_energy_and_motion": "Zn 67%, O 18%"}, {"frequency_cm-1": 166, "symmetry": "E", "area_percent_of_strongest": "<1", "kinetic_energy_and_motion": "Zn 58%, O 31%"}, {"frequency_cm-1": 169, "symmetry": "A1", "area_percent_of_strongest": "<1", "kinetic_energy_and_motion": "W 58%, O 18%"}, {"frequency_cm-1": 191, "symmetry": "E", "area_percent_of_strongest": "<1", "kinetic_energy_and_motion": "O 63%, Zn 34%"}, {"frequency_cm-1": 200, "symmetry": "A1", "area_percent_of_strongest": "<1", "kinetic_energy_and_motion": "Zn 76%, Ba 16%"}, {"frequency_cm-1": 250, "symmetry": "E", "area_percent_of_strongest": "<1", "kinetic_energy_and_motion": "O 100%"}, {"frequency_cm-1": 279, "symmetry": "E", "area_percent_of_strongest": "<1", "kinetic_energy_and_motion": "O 79%, W 20%"}, {"frequency_cm-1": 295, "symmetry": "E", "area_percent_of_strongest": "<1", "kinetic_energy_and_motion": "O 51%, W 42%"}, {"frequency_cm-1": 295, "symmetry": "A1", "area_percent_of_strongest": "<1", "kinetic_energy_and_motion": "O 51%, W 42%"}, {"frequency_cm-1": 333, "symmetry": "E", "area_percent_of_strongest": "<1", "kinetic_energy_and_motion": "O 81%, W 17%"}, {"frequency_cm-1": 411, "symmetry": "E", "area_percent_of_strongest": "<1", "kinetic_energy_and_motion": "O 100%"}, {"frequency_cm-1": 427, "symmetry": "A1", "area_percent_of_strongest": 5, "kinetic_energy_and_motion": "O 92%"}, {"frequency_cm-1": 432, "symmetry": "E", "area_percent_of_strongest": 28, "kinetic_energy_and_motion": "O 100%"}, {"frequency_cm-1": 432, "symmetry": "A1", "area_percent_of_strongest": 12, "kinetic_energy_and_motion": "O 98%"}, {"frequency_cm-1": 462, "symmetry": "A1", "area_percent_of_strongest": "<1", "kinetic_energy_and_motion": "O 97%"}, {"frequency_cm-1": 496, "symmetry": "E", "area_percent_of_strongest": "<1", "kinetic_energy_and_motion": "O 97%; stretches W–O"}, {"frequency_cm-1": 549, "symmetry": "E", "area_percent_of_strongest": 7, "kinetic_energy_and_motion": "O 100%; stretches W–O"}, {"frequency_cm-1": 583, "symmetry": "E", "area_percent_of_strongest": "<1", "kinetic_energy_and_motion": "O 97%; stretches W–O"}, {"frequency_cm-1": 587, "symmetry": "A1", "area_percent_of_strongest": "<1", "kinetic_energy_and_motion": "O 97%; stretches W–O"}, {"frequency_cm-1": 617, "symmetry": "E", "area_percent_of_strongest": "<1", "kinetic_energy_and_motion": "O 99%; stretches W–O"}, {"frequency_cm-1": 747, "symmetry": "A1", "area_percent_of_strongest": "<1", "kinetic_energy_and_motion": "O 93%; stretches W–O"}, {"frequency_cm-1": 808, "symmetry": "A1", "area_percent_of_strongest": 1, "kinetic_energy_and_motion": "O 99%; stretches W–O"}, {"frequency_cm-1": 828, "symmetry": "A1", "area_percent_of_strongest": 100, "kinetic_energy_and_motion": "O 100%; stretches W–O"}], "optical_modes_by_where_symmetry_allows_them": {"Raman and infrared": "15A1 + 19E", "neither Raman nor infrared": "4A2"}, "mean_electronic_permittivity": 4.52}, "ground_state": {"method": "r²SCAN", "program": "dft", "energy_above_hull_meV_per_atom": 6, "magnetic_order": "none"}, "notes_on_the_results": {"notes": ["In the vibration at 828 cm⁻¹, with the largest move of an atom taken as 0.1 Å, the first-order changes of length include +0.06 to +0.10 Å for W–O (1.92 to 1.93 Å long) and −0.10 to −0.06 Å for Zn–O (2.10 to 2.13 Å long, and changing most at 2.10).", "For the three strongest lines, the sites with at least 15% of the kinetic energy are: O3 (37%), O1 (24%) and O2 (24%) in the A1 line at 828 cm⁻¹; O1 (28%), O4 (26%), O2 (24%) and O3 (22%) in the E line at 432 cm⁻¹; Ba2 (45%) and Ba3 (16%) in the E line at 110 cm⁻¹. An element's sites are numbered in the structure's order."]}, "run_times": {"this_property": ["r²SCAN DFPT Γ-point phonons, permittivity and Born charges with their ground state (20 atoms, 32 k-points, further k-points of its own for the field's response): 41 s on 16 vCPUs (AMD EPYC).", "r²SCAN DFPT Raman tensors and χ⁽²⁾ with their ground state (20 atoms, 3×3×3 k-mesh, 4×4×4 k-mesh for the density and further k-points of its own for the field's response): 3.6 min on 16 vCPUs (Intel Xeon).", "Together these used 68 vCPU-minutes."]}}